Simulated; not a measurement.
{"formula": "Rb2Zn3(SeO3)4", "space_group": "P2_1/c", "property": "relaxed structure and ground state", "method": {"name": "r²SCAN0", "program": "dft", "in_general": "The crystal is relaxed with density functional theory in a plane-wave PAW code, using r²SCAN0, a hybrid of r²SCAN with a quarter of exact exchange, with spin. DFT starts from a learned potential's guess (PET-MAD or PET-OMat) where that lies near the starting structure, and from the starting structure too where the guess goes far. A few collinear magnetic orders are tried wherever a moment survives, and the relaxation keeps the starting symmetry unless such an order lowers it. All this is at 0 K, for perfectly ordered crystals, without zero-point energy, spin–orbit coupling, a Hubbard U or long-range dispersion forces. Here r²SCAN relaxes each crystal first and searches its magnetic orders. r²SCAN0 then relaxes it again on a coarser k-mesh, and its energy is corrected to the usual mesh by the change that r²SCAN shows between the two. In HSE06, where we tested it, that leaves an error of about 2 meV per atom in an insulator, and up to 20 in a metal. Where both functionals give a crystal no moments and a gap of over 0.15 eV, and r²SCAN shows that the coarser mesh displaces its structure, that is corrected in the same way."}, "values": {"volume_Å3_per_atom": 17.47, "density_g_per_cm3": 3.96, "formation_energy_eV_per_atom": -1.338, "band_gap_eV": 6.7, "least_direct_gap_eV": 6.77, "magnetic_order": "none"}, "structure": {"cell": {"a": 14.031, "b": 7.056, "c": 14.881, "beta": 95.21}, "sites": [["Rb", "4e", 0.0044, 0.1254, 0.3341], ["Rb", "4e", 0.4952, 0.6613, 0.1726], ["Zn", "4e", 0.1024, 0.1574, 0.0773], ["Zn", "4e", 0.259, 0.108, 0.7729], ["Zn", "4e", 0.3863, 0.114, 0.0801], ["Se", "4e", 0.1201, 0.6036, 0.4041], ["Se", "4e", 0.246, 0.5586, 0.7251], ["Se", "4e", 0.2542, 0.0151, 0.5599], ["Se", "4e", 0.3846, 0.6718, 0.4068], ["O", "4e", 0.0184, 0.721, 0.3719], ["O", "4e", 0.0772, 0.091, 0.9502], ["O", "4e", 0.1434, 0.0795, 0.5806], ["O", "4e", 0.1448, 0.5247, 0.3025], ["O", "4e", 0.1749, 0.5574, 0.6281], ["O", "4e", 0.2092, 0.1363, 0.2766], ["O", "4e", 0.2974, 0.2147, 0.5182], ["O", "4e", 0.3101, 0.4929, 0.165], ["O", "4e", 0.3542, 0.0083, 0.1962], ["O", "4e", 0.3706, 0.0422, 0.8578], ["O", "4e", 0.4074, 0.6209, 0.5163], ["O", "4e", 0.4925, 0.7404, 0.3781]], "relaxed_in": "r²SCAN0", "starting_structure": "a measured one from the Crystallography Open Database", "before_relaxation": {"space_group": "P2_1/c", "cell": {"a": 14.063, "b": 7.103, "c": 14.608, "beta": 94.31}, "sites": [["Rb", "4e", 0.0001, 0.1315, 0.339], ["Rb", "4e", 0.4964, 0.6597, 0.1673], ["Zn", "4e", 0.1052, 0.1591, 0.0758], ["Zn", "4e", 0.2582, 0.101, 0.7702], ["Zn", "4e", 0.3867, 0.1257, 0.0782], ["Se", "4e", 0.1187, 0.6181, 0.4045], ["Se", "4e", 0.2446, 0.5437, 0.7274], ["Se", "4e", 0.2556, 0.0068, 0.552], ["Se", "4e", 0.383, 0.6713, 0.4061], ["O", "4e", 0.016, 0.7262, 0.3717], ["O", "4e", 0.0794, 0.0836, 0.9475], ["O", "4e", 0.145, 0.0764, 0.5702], ["O", "4e", 0.1504, 0.5539, 0.3008], ["O", "4e", 0.1774, 0.5582, 0.6274], ["O", "4e", 0.2006, 0.15, 0.2735], ["O", "4e", 0.3058, 0.1983, 0.5095], ["O", "4e", 0.308, 0.5044, 0.1594], ["O", "4e", 0.3518, 0.0324, 0.1998], ["O", "4e", 0.3717, 0.0399, 0.8534], ["O", "4e", 0.4045, 0.6162, 0.5178], ["O", "4e", 0.4908, 0.7456, 0.3788]]}}, "measured": ["The calculation began from the structure of COD 1560652 (Lü et al., Journal of Solid State Chemistry, 2016, doi:10.1016/j.jssc.2016.09.031)."], "notes_on_the_results": {"notes": ["Relaxed Rb₂Zn₃(SeO₃)₄: space group P2_1/c, 84 atoms in the primitive cell, 17.47 Å³ per atom, 3.96 g/cm³", "Neighbours: Rb1 has 8 O at 2.78 to 3.49 Å [1 more O at 4.01 Å]. Rb2 has 7 O at 2.85 to 3.19 Å [1 more O at 3.69 Å]. Zn1, Zn2 and Zn3 have 4 O at 1.91 to 1.98 Å [ZnO₄ tetrahedron, angles 92 to 126°]. Se1, Se2, Se3 and Se4 have 3 O at 1.67 to 1.69 Å [SeO₃ trigonal pyramid]. O1, O9 and O12 have 1 Se at 1.68 Å, 1 Zn at 1.97 Å (Se–O–Zn 121 to 128°) and 2 Rb at 2.91 to 3.19 Å. O2, O3, O4, O6, O8, O10 and O11 have 1 Se at 1.67 to 1.69 Å, 1 Zn at 1.94 to 1.98 Å (Se–O–Zn 122 to 129°) and 1 Rb at 2.78 to 3.07 Å. O5 has 1 Se at 1.68 Å, 1 Zn at 1.94 Å (Se–O–Zn 126°) and 1 Rb at 3.45 Å. O7 has 1 Se at 1.67 Å and 1 Zn at 1.91 Å (Se–O–Zn 127°). The shortest Rb–Zn distance is 3.75 Å, Rb–Se 3.81 Å and Zn–Zn 3.86 Å.", "DFT ends in this structure both from the starting structure and from a learned potential's guess. Those two relaxations were in r²SCAN, from whose result r²SCAN0 went on.", "Formation energy: −1.338 eV per atom, from bcc Rb (space group Im-3m), hcp Zn (space group P6_3/mmc), trigonal Se (space group P3_121) and O₂ molecules.", "Magnetism: no moments.", "r²SCAN had relaxed the crystal to 17.61 Å³ per atom.", "Band gap (r²SCAN0): 6.70 eV, indirect, from Γ to a point near k = (0.44, 0.33, 0.04). The least direct gap is 6.77 eV, at Γ. On this structure r²SCAN's gap is 4.68 eV, and its least direct gap is 4.71 eV. Here k is in the reciprocal axes of the conventional cell."]}, "run_times": {"this_calculation": ["The learned potential PET-MAD, first guess at the structure, which DFT may not use (84 atoms): 20 s on 4 vCPUs (Intel Xeon).", "r²SCAN single point, 5 runs (84 atoms): from 16 s (4 k-points) to 77 s (36 k-points) on 16 vCPUs, summing to 4.1 min.", "r²SCAN relaxation, 2 runs (84 atoms): 27 s (4 k-points, 7 steps) and 73 s (8 k-points, 8 steps) on 16 vCPUs (AMD EPYC).", "r²SCAN0 relaxation (84 atoms, 4 k-points, 8 steps): 5.6 min on 32 vCPUs (AMD EPYC).", "r²SCAN single point with band energies, 3 runs (84 atoms, 8 k-points): from 2.0 min (bands at 50 k-points) to 2.5 min (bands at 36 k-points) on 16 vCPUs (Intel Xeon), summing to 6.7 min.", "r²SCAN0 single point with band energies (84 atoms, 4 k-points, bands at 3 k-points): 2.6 min on 32 vCPUs (AMD EPYC).", "Together these used 7.7 vCPU-hours."]}}